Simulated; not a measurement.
{"formula": "As", "space_group": "R-3m", "property": "Bader charges", "method": {"name": "r²SCAN+rVV10, with Bader's analysis of the density", "program": "our DFT code", "known_error": "In our tests on over 100 crystals, our DFT code's and VASP's mean charges of an element differed by 0.01 e in the median, and by about 0.3 e at most, in perchlorates, where our DFT code's match a calculation with all the electrons."}, "notes": ["A Bader charge is not an oxidation state: in a salt it's usually smaller, and in an alloy it also counts how the atoms share the space.", "Our own script averages the atoms' charges, and gives any maximum of the density on a bond between two like atoms of a non-metal or metalloid to those atoms.", "Electrons between the atoms, as in an electride, count as an atom's unless the density has a maximum there."], "structure": {"cell": {"a": 3.76, "c": 10.75}, "sites": [["As", "6c", 0, 0, 0.2259]], "relaxed_in": "r²SCAN+rVV10", "starting_structure": "a measured one from the Crystallography Open Database"}, "values": {"mean_charges_e": {"As": 0.0}, "mean_basin_volumes_Å3": {"As": 21.9}}, "ground_state": {"method": "r²SCAN+rVV10", "program": "our DFT code", "energy_above_hull_meV_per_atom": 0, "magnetic_order": "none"}, "run_times": {"this_property": ["Our DFT code, r²SCAN+rVV10 single point with Bader charges (2 atoms, 5,488 k-points): 15 s on 4 vCPUs (Intel Xeon)."]}}